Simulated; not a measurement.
{"subject": "Diffusion of Br along the coincidence interface of Rh(111) with Ti-terminated TiN(111)", "series": ["Solutes and the host's own atoms diffusing along the coincidence interface of Rh(111) with Ti-terminated TiN(111), in which the moving element changes", "Diffusion of Br along interfaces of Rh (fcc), in which the liner or cap changes"], "method": "Plane-wave PAW r²SCAN, at a cutoff of 510 eV, with no spin–orbit coupling, zero-point energy, tunnelling or entropy. The periodic cell has 187 sites and one defect, 10.7 Å from its images. Its size is fixed, as are the atoms at its second interface, 13.2 Å away through the Rh and 9.4 Å on the other side. The perfect crystal's cell has 108 sites, and meshes that are about as dense. A learned potential proposed the defect's forms and the hops between them, some of several atoms at once, from 4.5 Å into the Rh, where heights are negative, to 1.0 Å beyond the interface. The guest wasn't tried on the sites of the TiN or inside that, where it may lie lower. An optimiser of ours then relaxed on r²SCAN's forces the forms that might be lowest, and the forms and saddles of the lowest routes, aiming at 0.03 eV/Å, on 4 k-points and with a Gaussian smearing of 0.25 eV. Those runs had no spin. It passed by those of the host's hops that the potential, corrected by the case's DFT results, put about 0.3 eV or more under their route's top. For some lesser hop it found only a path that stays under the route's top, and no saddle. Hops in which atoms pass from site to site in a ring round the cell were left out. Each relaxed hop was traced from end to end, in steps that move no atom by more than about 1 Å, so a short one may have no points but its ends and its top. No frequencies were calculated. Each energy is a single point on 25 k-points, with a search for lower electronic states, extrapolated from a smearing of 0.15 eV. There the program solves a few k-points and interpolates to the rest, and the search's trials take a coarser mesh. The other methods are such single points on r²SCAN's deciding structures, on 25 k-points, scaled to their own volume of Rh: PBEsol (480 eV, lengths × 0.9943) and RPBE (480 eV, lengths × 1.0142). Lengths, charges and moments are r²SCAN's. A route is a chain of hops that carries Br on without end, at least partly along the named direction, and its migration barrier is its highest point over that defect's lowest form. A guest and its vacancy or extra atom travel together, within about half the cell's width, so routes on which they part are left out. Each activation energy counts from the lowest state in its own cell, so where the interface binds the mover it can have a higher one than the crystal and still carry more. An activation energy adds the cost of forming that defect from the lowest state of Br in the same cell, with the host's atoms taken from or given to the perfect crystal.", "known_errors": "In random cases without a gap, a second search, twice as hard and on another potential, changed the easiest direction's value by 0.03 eV on average (2% of the mean value), and by over 0.1 eV in 4 of 32, and the other direction's by 0.02 eV on average (1% of the mean value), and by over 0.1 eV in 3 of 32. In tests, mostly of metals' grain boundaries, a new search in a cell of about twice the area changed the easiest direction's value by 0.15 eV on average (8% of the mean value), and by over 0.1 eV in 7 of 12, and the other direction's by 0.13 eV on average (6% of the mean value), and by over 0.1 eV in 3 of 11. One ordered boundary or interface at 0 K isn't a real one, which is more disordered and has many routes.", "lab_check": "This sort missed its lab check, of activation energies along wires' interfaces. Differences between liners or caps were off by 0.39 eV, or 128% of their measured size. Real liners and caps are often amorphous, and ours are crystals.", "clean_interface": {"method": "r²SCAN", "surface_cells_of_wire_and_partner": [16, 13], "angle_between_their_shortest_lattice_vectors_deg": 13.9, "wire_strain_percent": 0, "partner_principal_strains_percent": [-0.4, -0.4], "wire_thickness_A": 13.2, "partner_thickness_A": 9.4, "wire_atoms_in_a_full_layer": 16, "wire_atoms_added_at_the_interface": 0, "wires_outer_layers": [{"atoms": 16, "spacing_from_the_partners_first_layer_A": 2.15}], "pairs_across_the_interface": {"Rh-N": {"shortest_A": 3.32}, "Rh-Ti": {"shortest_A": 2.34, "within_3.62_A": {"pairs_per_nm2": 54.0, "mean_A": 2.91}}}, "work_of_separation_J_m2": 5.56, "work_of_parting_one_layer_within_the_wire_J_m2": 3.4, "found_by": "learned potentials' searches over translations and the number of the wire's atoms, with the lowest forms relaxed in r²SCAN. The orientation and termination were chosen, and the interface was kept sharp."}, "in_the_perfect_crystal": [{"defect": "Br on a site", "searched": {"PET-MAD": {"starts": 5, "forms": 1}, "r²SCAN": {"forms": 1}}, "forms": [{"form": "A", "Br": {"neighbours_A": {"Rh": [2.59, 2.6, 2.62, 2.63, 2.72, 2.74, 2.77, 2.78, 2.86, 2.88, 2.89, 2.91]}, "next_atom_beyond_those_A": 3.6, "Voronoi_volume_A3": 14.6, "from_the_nearest_Rh_site_A": 0.21, "Bader_charge_e": -0.17}, "over_the_lowest_form_eV": {"r²SCAN": 0.0}}], "lowest_form_over_the_lowest_state_of_Br_here_eV": {"r²SCAN": 0.0, "PBEsol": 0.0, "RPBE": 0.0}}, {"defect": "Br in place of Rh, with one Rh vacancy", "searched": {"PET-MAD": {"starts": 20, "forms": 5, "paths": 10}, "r²SCAN": {"forms": 2, "paths": 2, "further_tops_looked_at": 1}}, "forms": [{"form": "A", "Br": {"neighbours_A": {"Rh": [2.46, 2.46, 2.46, 2.47]}, "next_atom_beyond_those_A": 2.85, "Voronoi_volume_A3": 17.0, "from_the_nearest_Rh_site_A": 0.76, "Bader_charge_e": -0.17}, "emptiest_Rh_site_before_it_was_emptied": {"neighbours_A": {"Rh": [2.69, 2.69, 2.69, 2.69, 2.69, 2.69, 2.69, 2.69, 2.69, 2.69, 2.69, 2.69]}, "next_atom_beyond_those_A": 3.8, "Voronoi_volume_A3": 13.7}, "nearest_atom_to_that_site_now_A": 1.93, "Br_to_that_A": 1.93, "over_the_lowest_form_eV": {"r²SCAN": 0.0}}, {"form": "B", "Br": {"neighbours_A": {"Rh": [2.57, 2.57, 2.6, 2.61, 2.75, 2.75, 2.76, 2.76, 2.93, 2.93, 2.94, 2.94]}, "next_atom_beyond_those_A": 3.53, "Voronoi_volume_A3": 14.7, "from_the_nearest_Rh_site_A": 0.27, "Bader_charge_e": -0.17}, "emptiest_Rh_site_before_it_was_emptied": {"neighbours_A": {"Rh": [2.69, 2.69, 2.69, 2.69, 2.69, 2.69, 2.69, 2.69, 2.69, 2.69, 2.69, 2.69]}, "next_atom_beyond_those_A": 3.8, "Voronoi_volume_A3": 13.7}, "nearest_atom_to_that_site_now_A": 2.58, "Br_to_that_A": 4.43, "over_the_lowest_form_eV": {"r²SCAN": 1.02}}], "lowest_form_over_the_lowest_state_of_Br_here_eV": {"r²SCAN": 0.7, "PBEsol": 1.06, "RPBE": 0.72}, "main_hops": [{"hop": 1, "between_forms": ["A", "A"], "atoms_that_move_A": [["Br", 1.16]], "Br_at_the_top": {"neighbours_A": {"Rh": [2.42, 2.42, 2.42, 2.42]}, "next_atom_beyond_those_A": 3.04, "Voronoi_volume_A3": 17.6, "Bader_charge_e": -0.19}, "top_over_its_two_ends_eV": {"r²SCAN": [0.11, 0.11]}, "top_over_the_lowest_form_eV": {"r²SCAN": 0.11}}, {"hop": 2, "between_forms": ["A", "B"], "atoms_that_move_A": [["Rh", 2.56]], "Rh_at_the_top": {"neighbours_A": {"Rh": [2.43, 2.46, 2.48, 2.51, 2.78, 2.89, 2.97, 3.06], "Br": [2.99]}, "next_atom_beyond_those_A": 3.4, "Voronoi_volume_A3": 16.8, "Bader_charge_e": 0.08}, "top_over_its_two_ends_eV": {"r²SCAN": [2.19, 1.17]}, "top_over_the_lowest_form_eV": {"r²SCAN": 2.19}}], "lowest_route_in_any_direction": {"hops_in_a_repeat": 7, "repeat_A": 2.69, "highest_hop": 2, "migration_barrier_eV": {"r²SCAN": 2.19, "PBEsol": 2.26, "RPBE": 2.0}}}, {"defect": "Br as an interstitial, or on a site beside an interstitial Rh atom", "not_calculated": "The learned potential put this defect's forms, and any routes that it found, over 1 eV above another's."}], "at_the_interface": [{"defect": "Br on a site", "searched": {"PET-MAD": {"starts": 28, "forms": 12}, "r²SCAN": {"forms": 8}}, "forms": [{"form": "A", "Br": {"height_A": -3.33, "neighbours_A": {"Rh": [2.63, 2.66, 2.66, 2.67, 2.76, 2.81, 2.82, 2.84, 2.85, 2.85, 2.86, 2.92]}, "next_atom_beyond_those_A": 3.69, "Voronoi_volume_A3": 15.1, "from_the_nearest_Rh_site_A": 0.14, "Bader_charge_e": -0.23}, "over_the_lowest_form_eV": {"r²SCAN": 0.0}}, {"form": "B", "Br": {"height_A": -3.34, "neighbours_A": {"Rh": [2.67, 2.7, 2.7, 2.74, 2.75, 2.75, 2.79, 2.79, 2.8, 2.86, 2.9, 2.94]}, "next_atom_beyond_those_A": 3.75, "Voronoi_volume_A3": 15.2, "from_the_nearest_Rh_site_A": 0.08, "Bader_charge_e": -0.23}, "over_the_lowest_form_eV": {"r²SCAN": 0.01}}], "lowest_form_over_the_lowest_state_of_Br_here_eV": {"r²SCAN": 0.0, "PBEsol": 0.0, "RPBE": 0.0}}, {"defect": "Br in place of Rh, with one Rh vacancy", "searched": {"PET-MAD": {"starts": 292, "forms": 239, "paths": 861}, "r²SCAN": {"forms": 22, "paths": 19, "further_tops_looked_at": 14}}, "forms": [{"form": "A", "Br": {"height_A": -0.91, "neighbours_A": {"Rh": [2.46, 2.47, 2.58], "Ti": [2.5, 2.51]}, "next_atom_beyond_those_A": 3.17, "Voronoi_volume_A3": 17.4, "from_the_nearest_Rh_site_A": 1.18, "Bader_charge_e": -0.55}, "emptiest_Rh_site_before_it_was_emptied": {"height_A": -1.18, "neighbours_A": {"Ti": [2.34], "Rh": [2.65, 2.65, 2.65, 2.66, 2.68, 2.69, 2.7, 2.71, 2.73]}, "next_atom_beyond_those_A": 3.4, "Voronoi_volume_A3": 14.0}, "nearest_atom_to_that_site_now_A": 1.53, "Br_to_that_A": 1.53, "over_the_lowest_form_eV": {"r²SCAN": 0.0}}, {"form": "B", "Br": {"height_A": -0.89, "neighbours_A": {"Ti": [2.45, 2.65], "Rh": [2.47, 2.54, 2.63]}, "next_atom_beyond_those_A": 2.96, "Voronoi_volume_A3": 17.5, "from_the_nearest_Rh_site_A": 0.68, "Bader_charge_e": -0.53}, "emptiest_Rh_site_before_it_was_emptied": {"height_A": -1.05, "neighbours_A": {"Ti": [2.47, 2.77], "Rh": [2.62, 2.68, 2.69, 2.72, 2.72, 2.74, 2.74, 2.76, 2.79]}, "next_atom_beyond_those_A": 3.15, "Voronoi_volume_A3": 14.2}, "nearest_atom_to_that_site_now_A": 2.03, "Br_to_that_A": 2.03, "over_the_lowest_form_eV": {"r²SCAN": 1.01}}, {"form": "C", "Br": {"height_A": -0.9, "neighbours_A": {"Rh": [2.44, 2.49, 2.7, 2.99], "Ti": [2.44, 2.71, 2.95]}, "next_atom_beyond_those_A": 3.19, "Voronoi_volume_A3": 17.4, "from_the_nearest_Rh_site_A": 0.62, "Bader_charge_e": -0.54}, "emptiest_Rh_site_before_it_was_emptied": {"height_A": -1.05, "neighbours_A": {"Ti": [2.47, 2.77], "Rh": [2.62, 2.68, 2.69, 2.72, 2.72, 2.74, 2.74, 2.76, 2.79]}, "next_atom_beyond_those_A": 3.15, "Voronoi_volume_A3": 14.2}, "nearest_atom_to_that_site_now_A": 2.14, "Br_to_that_A": 2.14, "over_the_lowest_form_eV": {"r²SCAN": 1.57}}], "lowest_form_over_the_lowest_state_of_Br_here_eV": {"r²SCAN": 0.13, "PBEsol": 0.16, "RPBE": 0.15}, "main_hops": [{"hop": 1, "between_forms": ["one that isn't listed", "one that isn't listed"], "atoms_that_move_A": [["Rh", 2.57]], "Rh_at_the_top": {"height_A": -0.88, "neighbours_A": {"Rh": [2.48, 2.6, 2.62], "Ti": [2.52, 2.58, 2.72], "Br": [2.78]}, "next_atom_beyond_those_A": 3.13, "Voronoi_volume_A3": 16.6, "Bader_charge_e": -0.6}, "top_over_the_lowest_form_eV": {"r²SCAN": 2.58}}, {"hop": 2, "between_forms": ["one that isn't listed", "one that isn't listed"], "atoms_that_move_A": [["Rh", 2.41], ["Br", 0.92]], "Br_at_the_top": {"height_A": -0.99, "neighbours_A": {"Rh": [2.55, 2.55, 2.56, 2.7, 2.92, 2.99, 3.04, 3.04], "Ti": [2.58, 2.64]}, "next_atom_beyond_those_A": 3.22, "Voronoi_volume_A3": 15.6, "Bader_charge_e": -0.48}, "top_over_the_lowest_form_eV": {"r²SCAN": 2.61}}, {"hop": 3, "between_forms": ["one that isn't listed", "one that isn't listed"], "atoms_that_move_A": [["Rh", 3.03]], "Rh_at_the_top": {"height_A": -1.0, "neighbours_A": {"Br": [2.41], "Rh": [2.48, 2.64, 2.95, 2.96, 2.99], "Ti": [2.52, 2.77, 2.97]}, "next_atom_beyond_those_A": 3.12, "Voronoi_volume_A3": 16.4, "Bader_charge_e": -0.48}, "top_over_the_lowest_form_eV": {"r²SCAN": 2.62}}, {"hop": 4, "between_forms": ["C", "B"], "atoms_that_move_A": [["Rh", 2.6], ["Br", 2.16]], "Br_at_the_top": {"height_A": -1.01, "neighbours_A": {"Ti": [2.5, 2.84], "Rh": [2.5, 2.52, 2.56, 2.72, 2.81, 2.92, 2.93, 3.06]}, "next_atom_beyond_those_A": 3.16, "Voronoi_volume_A3": 15.1, "Bader_charge_e": -0.47}, "top_over_its_two_ends_eV": {"r²SCAN": [1.08, 1.63]}, "top_over_the_lowest_form_eV": {"r²SCAN": 2.65}}], "lowest_route_along_[-101]": {"hops_in_a_repeat": 23, "repeat_A": {"[-101]": 5.37, "[1-21]": 9.31}, "highest_hop": 4, "migration_barrier_eV": {"r²SCAN": 2.65, "PBEsol": 2.8, "RPBE": 2.43}}, "lowest_route_along_[1-21]": {"hops_in_a_repeat": 23, "repeat_A": {"[-101]": 5.37, "[1-21]": 9.31}, "highest_hop": 4, "migration_barrier_eV": {"r²SCAN": 2.65, "PBEsol": 2.8, "RPBE": 2.43}}}, {"defect": "Br as an interstitial, or on a site beside an interstitial Rh atom", "not_calculated": "The learned potential put this defect's forms, and any routes that it found, over 1 eV above another's."}], "result": {"in the perfect crystal": {"carried_in_r²SCAN_by": "Br in place of Rh, with one Rh vacancy", "activation_energy_eV": {"r²SCAN": 2.88, "PBEsol": 3.32, "RPBE": 2.72}}, "along [-101]": {"carried_in_r²SCAN_by": "Br in place of Rh, with one Rh vacancy", "activation_energy_eV": {"r²SCAN": 2.78, "PBEsol": 2.96, "RPBE": 2.58}}, "along [1-21]": {"carried_in_r²SCAN_by": "Br in place of Rh, with one Rh vacancy", "activation_energy_eV": {"r²SCAN": 2.78, "PBEsol": 2.96, "RPBE": 2.58}}, "segregation_energy_eV_negative_if_bound": {"r²SCAN": -0.6, "PBEsol": -0.49, "RPBE": -0.53}, "easiest_top_over_the_lowest_state_in_the_perfect_crystal_eV": {"r²SCAN": 2.18, "PBEsol": 2.47, "RPBE": 2.05}, "easiest_direction_less_the_perfect_crystal_eV": {"r²SCAN": -0.11, "PBEsol": -0.37, "RPBE": -0.14}, "agreement": "The methods agree on the sign. In r²SCAN, PBEsol and RPBE the activation energy is lower along the interface. They span 0.26 eV, or 70% of the largest.", "with_the_segregation_energy_counted": {"about": "That difference plus the segregation energy is the change in the activation energy of the flux of Br, while it's dilute and in equilibrium with the perfect crystal. A strongly bound one soon fills its sites, and then gains less.", "easiest_direction_less_the_perfect_crystal_eV": {"r²SCAN": -0.71, "PBEsol": -0.85, "RPBE": -0.67}, "agreement": "The methods agree on the sign. In r²SCAN, PBEsol and RPBE that flux has a lower activation energy along the interface. They span 0.18 eV, or 21% of the largest."}, "log10_rates": {"about": "The common logarithm of (kT/h) exp(−E/kT), per second, with that activation energy as E. The prefactor is assumed, and entropies and correlation are left out, so it may be off by a few powers of ten.", "at_100_C": {"easiest direction": {"r²SCAN": -24.7, "PBEsol": -27.1, "RPBE": -22.0, "spread": 5.1}, "perfect crystal": {"r²SCAN": -26.0, "PBEsol": -31.9, "RPBE": -23.8, "spread": 8.1}}, "at_400_C": {"easiest direction": {"r²SCAN": -7.7, "PBEsol": -9.0, "RPBE": -6.2, "spread": 2.8}, "perfect crystal": {"r²SCAN": -8.4, "PBEsol": -11.7, "RPBE": -7.2, "spread": 4.5}}}}, "structures": {"of": "Br in place of Rh, with one Rh vacancy, at the interface, relaxed in r²SCAN", "cell_A": [[10.7495, 0.0, 0.0], [-5.3747, 9.3093, 0.0], [5.3747, -3.1031, 22.6404]], "interface_at_z_A": 11.32, "symbols": "N N N N N N N N N N N N N Ti Ti Ti Ti Ti Ti Ti Ti Ti Ti Ti Ti Ti Rh Rh Rh Rh Rh Rh Rh Rh Rh Rh Rh Rh Rh Rh Rh Rh Ti Ti Ti Ti Ti Ti Ti Ti Ti Ti Ti Ti Ti N N N N N N N N N N N N N Ti Ti Ti Ti Ti Ti Ti Ti Ti Ti Ti Ti Ti N N N N N N N N N N N N N Ti Ti Ti Ti Ti Ti Ti Ti Ti Ti Ti Ti Ti Rh Rh Rh Rh Rh Rh Rh Rh Rh Rh Rh Rh Rh Rh Rh Rh Rh Rh Rh Rh Rh Rh Rh Rh Rh Rh Rh Rh Rh Rh Rh Rh Rh Rh Rh Rh Rh Rh Rh Rh Rh Rh Rh Rh Rh Rh Rh Rh Rh Rh Rh Rh Rh Rh Rh Rh Rh Rh Rh Rh Rh Rh Rh Rh Rh Rh Rh Rh Rh Rh Rh Rh Rh Rh Rh Rh Rh Rh Br", "lowest_form_A": [[9.93, 3.37, 18.46], [12.0, 1.18, 18.49], [2.04, 4.05, 18.47], [14.06, -0.97, 18.46], [4.16, 1.89, 18.52], [4.92, 4.77, 18.52], [-0.01, 6.21, 18.44], [6.21, -0.24, 18.47], [7.03, 2.67, 18.52], [7.85, 5.52, 18.47], [8.24, -2.38, 18.46], [9.1, 0.5, 18.49], [11.13, -1.67, 18.49], [8.7, 2.19, 19.66], [10.74, 0.0, 19.64], [11.54, 2.84, 19.67], [12.8, -2.11, 19.67], [2.91, 0.68, 19.66], [3.64, 3.53, 19.66], [9.51, 5.06, 19.66], [4.99, -1.45, 19.66], [5.87, 1.4, 19.66], [6.59, 4.39, 19.66], [1.61, 5.72, 19.66], [7.88, -0.72, 19.67], [4.5, 6.45, 19.66], [-0.01, 6.21, 21.76], [3.95, -0.75, 21.79], [2.63, 1.65, 21.8], [1.39, 3.95, 21.79], [2.73, 6.26, 21.79], [6.63, -0.76, 21.79], [5.28, 1.58, 21.92], [4.09, 3.95, 21.92], [5.47, 6.21, 21.8], [9.43, -0.79, 21.76], [8.0, 1.46, 21.8], [6.73, 3.8, 21.92], [8.09, 6.13, 21.79], [12.08, -0.73, 21.76], [10.71, 1.54, 21.76], [9.42, 3.81, 21.79], [7.38, 7.14, 12.4], [9.42, 4.93, 12.36], [4.86, -1.39, 12.44], [0.86, 2.84, 12.41], [1.73, 5.78, 12.32], [7.8, -0.68, 12.38], [2.84, 0.72, 12.4], [3.74, 3.61, 12.39], [4.55, 6.48, 12.39], [10.73, -0.0, 12.42], [5.74, 1.46, 12.41], [6.6, 4.27, 12.39], [8.66, 2.12, 12.37], [-1.69, 6.65, 13.53], [0.41, 4.54, 13.49], [1.2, 7.4, 13.52], [2.49, 2.39, 13.59], [3.3, 5.26, 13.57], [9.47, -1.17, 13.56], [4.51, 0.25, 13.59], [5.36, 3.11, 13.62], [6.16, 5.95, 13.59], [12.38, -0.49, 13.58], [7.41, 0.98, 13.59], [8.24, 3.8, 13.58], [10.33, 1.68, 13.57], [7.84, 5.49, 14.77], [9.91, 3.35, 14.75], [-0.02, 6.18, 14.73], [11.98, 1.19, 14.8], [2.05, 4.07, 14.76], [2.86, 6.93, 14.76], [3.28, -0.97, 14.78], [4.12, 1.9, 14.79], [4.93, 4.77, 14.78], [11.13, -1.67, 14.8], [6.18, -0.24, 14.77], [7.02, 2.64, 14.78], [9.08, 0.5, 14.78], [9.5, 5.02, 16.0], [11.57, 2.87, 16.02], [1.63, 5.73, 16.0], [2.88, 0.71, 16.04], [3.7, 3.58, 16.04], [4.52, 6.45, 16.03], [4.95, -1.44, 16.01], [5.78, 1.44, 16.04], [6.59, 4.3, 16.04], [12.79, -2.16, 16.03], [7.84, -0.71, 16.02], [8.68, 2.16, 16.03], [10.73, 0.0, 16.03], [8.26, 3.83, 17.28], [10.34, 1.68, 17.26], [0.41, 4.54, 17.27], [12.39, -0.49, 17.27], [2.47, 2.38, 17.28], [3.29, 5.25, 17.28], [9.08, 6.68, 17.27], [4.54, 0.24, 17.29], [5.36, 3.11, 17.32], [6.18, 5.97, 17.28], [6.6, -1.9, 17.27], [7.44, 0.97, 17.28], [9.49, -1.18, 17.27], [-4.02, 8.57, 1.43], [-0.01, 1.55, 1.42], [-1.38, 3.88, 1.45], [-2.68, 6.26, 1.44], [-1.32, 8.58, 1.45], [2.68, 1.56, 1.41], [1.31, 3.86, 1.44], [0.01, 6.22, 1.48], [1.39, 8.52, 1.44], [5.4, 1.56, 1.41], [4.03, 3.87, 1.41], [2.72, 6.18, 1.45], [4.07, 8.52, 1.43], [8.08, 1.54, 1.41], [6.72, 3.9, 1.41], [5.4, 6.23, 1.41], [-2.66, 7.78, 3.63], [1.36, 0.8, 3.62], [0.0, 3.12, 3.62], [-1.34, 5.45, 3.63], [0.03, 7.78, 3.63], [4.05, 0.8, 3.62], [2.7, 3.12, 3.61], [1.36, 5.43, 3.63], [2.72, 7.75, 3.62], [6.74, 0.79, 3.61], [5.39, 3.11, 3.61], [4.06, 5.43, 3.61], [5.4, 7.76, 3.63], [9.42, 0.78, 3.62], [8.06, 3.11, 3.62], [6.74, 5.44, 3.61], [-1.32, 7.0, 5.81], [2.72, 0.02, 5.81], [1.37, 2.33, 5.8], [0.02, 4.66, 5.8], [1.38, 6.99, 5.8], [5.42, 0.02, 5.81], [4.06, 2.34, 5.81], [2.71, 4.65, 5.81], [4.06, 6.98, 5.81], [8.11, 0.02, 5.8], [6.75, 2.35, 5.81], [5.4, 4.67, 5.81], [6.75, 7.0, 5.82], [10.78, 0.0, 5.81], [9.43, 2.34, 5.79], [8.08, 4.68, 5.81], [0.03, 6.22, 7.94], [4.09, -0.73, 7.99], [2.73, 1.57, 8.01], [1.36, 3.87, 7.98], [2.72, 6.18, 8.0], [6.82, -0.75, 7.96], [5.43, 1.58, 7.99], [4.05, 3.88, 8.01], [5.4, 6.2, 8.02], [9.46, -0.78, 8.01], [8.1, 1.59, 8.0], [6.74, 3.92, 8.01], [8.11, 6.24, 8.04], [12.14, -0.76, 8.02], [10.77, 1.55, 7.99], [9.41, 3.9, 7.97], [0.12, 7.93, 10.15], [4.12, 0.83, 10.28], [2.65, 3.11, 10.26], [4.02, 5.4, 10.26], [2.79, 7.7, 10.22], [6.84, 0.84, 10.27], [5.41, 3.14, 10.3], [6.78, 5.52, 10.27], [5.45, 7.78, 10.3], [9.44, 0.74, 10.3], [8.08, 3.23, 10.24], [-2.57, 7.85, 10.28], [1.36, 0.8, 10.31], [-0.07, 3.03, 10.2], [0.13, 5.48, 10.42]], "top_of_the_easiest_route_A": [[9.93, 3.37, 18.46], [12.0, 1.18, 18.49], [2.04, 4.05, 18.47], [14.06, -0.97, 18.46], [4.16, 1.89, 18.52], [4.92, 4.77, 18.52], [-0.01, 6.21, 18.44], [6.21, -0.24, 18.47], [7.03, 2.67, 18.52], [7.85, 5.52, 18.47], [8.24, -2.38, 18.46], [9.1, 0.5, 18.49], [11.13, -1.67, 18.49], [8.7, 2.19, 19.66], [10.74, 0.0, 19.64], [11.54, 2.84, 19.67], [12.8, -2.11, 19.67], [2.91, 0.68, 19.66], [3.64, 3.53, 19.66], [9.51, 5.06, 19.66], [4.99, -1.45, 19.66], [5.87, 1.4, 19.66], [6.59, 4.39, 19.66], [1.61, 5.72, 19.66], [7.88, -0.72, 19.67], [4.5, 6.45, 19.66], [-0.01, 6.21, 21.76], [3.95, -0.75, 21.79], [2.63, 1.65, 21.8], [1.39, 3.95, 21.79], [2.73, 6.26, 21.79], [6.63, -0.76, 21.79], [5.28, 1.58, 21.92], [4.09, 3.95, 21.92], [5.47, 6.21, 21.8], [9.43, -0.79, 21.76], [8.0, 1.46, 21.8], [6.73, 3.8, 21.92], [8.09, 6.13, 21.79], [12.08, -0.73, 21.76], [10.71, 1.54, 21.76], [9.42, 3.81, 21.79], [7.4, 7.14, 12.43], [9.47, 4.94, 12.4], [4.86, -1.4, 12.38], [0.8, 2.86, 12.42], [1.64, 5.81, 12.42], [7.79, -0.7, 12.3], [2.85, 0.68, 12.42], [3.77, 3.61, 12.48], [4.54, 6.45, 12.31], [10.71, -0.01, 12.42], [5.76, 1.44, 12.37], [6.61, 4.29, 12.42], [8.64, 2.11, 12.37], [-1.68, 6.66, 13.56], [0.41, 4.55, 13.56], [1.2, 7.43, 13.56], [2.48, 2.38, 13.56], [3.29, 5.27, 13.55], [9.48, -1.2, 13.55], [4.53, 0.25, 13.59], [5.37, 3.1, 13.59], [6.17, 5.96, 13.59], [12.37, -0.49, 13.59], [7.42, 0.96, 13.58], [8.25, 3.8, 13.6], [10.33, 1.68, 13.57], [7.84, 5.48, 14.8], [9.91, 3.34, 14.78], [-0.02, 6.21, 14.76], [11.99, 1.19, 14.8], [2.05, 4.06, 14.78], [2.89, 6.93, 14.76], [3.29, -0.96, 14.79], [4.12, 1.9, 14.8], [4.94, 4.78, 14.79], [11.14, -1.68, 14.79], [6.19, -0.23, 14.76], [7.01, 2.63, 14.78], [9.07, 0.48, 14.78], [9.5, 5.01, 16.02], [11.57, 2.87, 16.03], [1.64, 5.74, 16.01], [2.89, 0.71, 16.04], [3.71, 3.58, 16.04], [4.52, 6.45, 16.03], [4.95, -1.43, 16.02], [5.78, 1.44, 16.04], [6.6, 4.3, 16.05], [12.8, -2.15, 16.03], [7.84, -0.71, 16.02], [8.67, 2.15, 16.03], [10.73, 0.0, 16.02], [8.26, 3.83, 17.29], [10.34, 1.68, 17.27], [0.41, 4.54, 17.27], [12.39, -0.48, 17.26], [2.47, 2.38, 17.28], [3.29, 5.25, 17.28], [9.08, 6.68, 17.28], [4.55, 0.24, 17.28], [5.36, 3.11, 17.32], [6.18, 5.98, 17.28], [6.6, -1.9, 17.27], [7.44, 0.97, 17.28], [9.49, -1.18, 17.26], [-4.02, 8.56, 1.42], [-0.02, 1.55, 1.42], [-1.38, 3.88, 1.45], [-2.68, 6.26, 1.43], [-1.32, 8.58, 1.44], [2.67, 1.56, 1.41], [1.3, 3.86, 1.44], [0.0, 6.22, 1.48], [1.39, 8.52, 1.44], [5.4, 1.56, 1.41], [4.03, 3.87, 1.4], [2.72, 6.18, 1.44], [4.06, 8.53, 1.42], [8.08, 1.54, 1.41], [6.72, 3.91, 1.4], [5.4, 6.23, 1.41], [-2.67, 7.78, 3.63], [1.35, 0.78, 3.61], [-0.01, 3.1, 3.61], [-1.34, 5.44, 3.63], [0.03, 7.78, 3.64], [4.06, 0.8, 3.61], [2.7, 3.1, 3.59], [1.35, 5.43, 3.61], [2.72, 7.76, 3.62], [6.74, 0.79, 3.62], [5.39, 3.12, 3.6], [4.05, 5.43, 3.6], [5.4, 7.77, 3.62], [9.42, 0.78, 3.62], [8.06, 3.11, 3.62], [6.73, 5.45, 3.61], [-1.32, 7.01, 5.79], [2.72, 0.01, 5.8], [1.35, 2.31, 5.77], [-0.01, 4.66, 5.77], [1.38, 7.0, 5.79], [5.42, 0.03, 5.81], [4.06, 2.33, 5.77], [2.7, 4.66, 5.76], [4.06, 6.99, 5.82], [8.11, 0.02, 5.82], [6.74, 2.36, 5.81], [5.39, 4.68, 5.78], [6.73, 7.0, 5.82], [10.77, 0.0, 5.82], [9.41, 2.34, 5.82], [8.06, 4.68, 5.81], [0.05, 6.22, 7.94], [4.13, -0.74, 8.0], [2.74, 1.54, 7.93], [1.32, 3.86, 7.86], [2.69, 6.17, 7.97], [6.78, -0.74, 7.97], [5.42, 1.6, 8.01], [4.05, 3.89, 7.88], [5.38, 6.21, 8.09], [9.44, -0.81, 8.04], [8.07, 1.59, 8.04], [6.69, 3.93, 8.0], [8.1, 6.27, 7.98], [12.15, -0.74, 8.01], [10.74, 1.57, 8.02], [9.37, 3.93, 8.0], [1.36, 5.17, 10.15], [0.42, 7.61, 10.24], [4.26, 0.81, 10.3], [4.86, 4.38, 10.36], [3.13, 7.21, 10.36], [6.86, 0.74, 10.26], [6.95, 5.7, 10.31], [5.63, 7.88, 10.32], [9.41, 0.62, 10.3], [7.81, 3.24, 10.3], [-1.25, 5.56, 10.14], [-2.47, 7.95, 10.3], [1.36, 0.91, 10.34], [-0.37, 3.03, 10.33], [2.69, 3.03, 10.31]]}, "run_times": ["search for forms and paths on the learned potential PET-MAD, 17 runs (107 to 187 atoms): 2 to 2,075 s each on 8 vCPUs (AMD EPYC, Intel Xeon).", "search for forms and paths on the learned potential PET-MAD, 2 runs (186 to 188 atoms): 5,596 to 9,677 s each on 16 vCPUs (AMD EPYC, Intel Xeon).", "force constants on the learned potential PET-MAD, from which DFT's optimiser starts, 15 runs (186 to 187 atoms): 59 to 514 s each on 8 vCPUs (AMD EPYC, Intel Xeon).", "r²SCAN relaxations of forms, paths and saddles in the DFT code, 18 runs (186 to 187 atoms): 16 to 228 s each on one H100.", "r²SCAN single point, with a search for lower electronic states, in the DFT code, 15 runs (107 to 187 atoms): 36 to 92 s each on one H100.", "PBEsol stresses of the perfect crystal, for its lattice, in the DFT code (1 atoms): 6 s on 16 vCPUs (AMD EPYC).", "PBEsol single point, with a search for lower electronic states, in the DFT code, 8 runs (107 to 187 atoms): 24 to 52 s each on one H100.", "RPBE stresses of the perfect crystal, for its lattice, in the DFT code (1 atoms): 5 s on 16 vCPUs (AMD EPYC).", "RPBE single point, with a search for lower electronic states, in the DFT code, 9 runs (107 to 187 atoms): 22 to 75 s each on one H100.", "r²SCAN single point, with a search for lower electronic states, in the DFT code (187 atoms): 116 s on one H200.", "PBEsol single point, with a search for lower electronic states, in the DFT code, 2 runs (108 to 187 atoms): 21 to 75 s each on one H200.", "r²SCAN relaxations of forms, paths and saddles in the DFT code, 5 runs (107 to 108 atoms): 307 to 1,245 s each on 8 vCPUs (AMD EPYC 9755).", "RPBE single point, with a search for lower electronic states, in the DFT code (108 atoms): 22 s on one H200."]}